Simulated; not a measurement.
{"formula": "Sr2MgBiSb", "space_group": "Cmc2_1", "property": "point defect", "of": {"defect": "Al on Mg's site"}, "method": {"name": "HSE06 supercell at one k-point, with the atoms held where r²SCAN+rVV10 left them after a search in PBEsol, and corrected for its size", "program": "VASP 6.6.1, with our DFT code for the band gap and the permittivities, and pydefect 0.10.1 for the correction"}, "notes": ["Charges from +1 to −1 were calculated, in a supercell of 50 atoms whose images lie 12.2 Å apart. There, at one mean-value k-point, away from Γ, VASP relaxed twelve defect structures with PBEsol, and then, with r²SCAN+rVV10, the best at each charge that the defect held. A relaxation stops, often at its first step in the second functional, once it is predicted to gain under 4 meV more in the first or 8 meV in the second, and that gain is counted. One that runs out of steps may have up to 50 meV left. The size correction (after Kumagai and Oba) uses a static permittivity of 14.9 to 15.8 by axis.", "Only the nearest neighbours are listed, so longer bonds may be left out.", "A shallow level's depth isn't the hybrid's own, since the model takes its mass and permittivity from the study in r²SCAN.", "The remaining notes are on the crystal's structure and ground state.", "Without spin–orbit coupling, the gap in r²SCAN+rVV10 of a compound of Pb, Bi or Po can be far wider than the real one, as it is in PbTe and Bi₂Te₃.", "With spin–orbit coupling a gap in r²SCAN+rVV10 is usually too narrow, so it needn't be nearer the real one than the gap without."], "values": {"host_band_gap_eV": 1.18, "stable_charges": [1, 0], "transition_levels": [{"charges": "+1/0", "above_valence_band_eV": 1.16, "below_conduction_band_eV": 0.02, "kind": "shallow donor"}]}, "structure": {"cell": {"a": 4.822, "b": 18.128, "c": 7.845}, "sites": [["Sr", "4a", 0, 0.0262, 0], ["Sr", "4a", 0, 0.1993, 0.3149], ["Mg", "4a", 0, 0.4051, 0.1557], ["Bi", "4a", 0, 0.173, 0.7501], ["Sb", "4a", 0, 0.4371, 0.7875]], "relaxed_in": "r²SCAN+rVV10", "starting_structure": "a calculated one from the Open Quantum Materials Database"}, "ground_state": {"method": "r²SCAN+rVV10", "program": "our DFT code", "energy_above_hull_meV_per_atom": 0, "magnetic_order": "none"}, "notes_on_the_results": {"notes": ["VASP then ran HSE06 on three of the defect's structures and on the perfect cell, with the atoms held. Those are the states that were stable in r²SCAN or might become so, and the hybrid hasn't tested any other charge. The valence-band top is the perfect cell's highest level, moved by r²SCAN's step from its k-point to the true top, and the gap of 1.2 eV is HSE06's by our DFT code. These values leave out spin–orbit coupling, which narrows the ground state's gap by 0.34 eV.", "As the Fermi level rises through the gap, the defect's charge goes from +1 to 0. (+1/0) is shallow: no deeper state of its electron was found, and a hydrogen-like model with a calculated band mass of 0.3 free-electron masses binds it by roughly 0.017 eV. No negative state was found to be stable in the gap (though the crossing (+1/−1) lies only 0.19 eV inside the conduction band).", "Counting from the valence-band top, the study from r²SCAN+rVV10's energies, in the same gap, has (+1/0) shallow, about 0.017 eV from the conduction-band bottom by a hydrogen-like model.", "At a charge of +1, it has 2 Bi at 2.81 Å, 2 Sb at 2.80 to 2.88 Å and 2 Sr at 3.41 Å, where Mg had 2 Bi at 2.89 Å, 2 Sb at 2.95 to 3.04 Å and 2 Sr at 3.48 Å."], "on_the_method": {"known_error": "Twenty donors' levels were 0.13 eV from measured ones on average, but the eight deeper than 0.1 eV were 0.3 off and the worst 1.2."}}, "run_times": {"this_property": ["Our DFT code, r²SCAN single point, 2 runs (10 atoms): 14 s (36 k-points) and 28 s (144 k-points) on 4 vCPUs (AMD EPYC).", "Our DFT code, r²SCAN single point with band energies, 2 runs (10 atoms, 36 k-points): 17 s (bands at 17 k-points) and 34 s (bands at 62 k-points) on 4 vCPUs (AMD EPYC).", "Our DFT code, HSE06 single point with band energies (10 atoms, 48 k-points, bands at 1 k-point): 2.0 min on 16 vCPUs (AMD EPYC).", "Our DFT code, r²SCAN single point with band energies (10 atoms, 48 k-points, bands at 4 k-points): 8 s on 4 vCPUs (AMD EPYC).", "Our DFT code, r²SCAN DFPT Γ-point phonons, permittivity and Born charges with their ground state (10 atoms, 80 k-points, 270-point k-mesh for the density and further k-points of its own for the field's response): 1.7 min on 16 vCPUs (AMD EPYC).", "pydefect, finite-size charge corrections, 13 runs: 2 s each on 4 vCPUs, summing to 26 s.", "Its runs, timed or not, include those on the perfect crystal, and the semilocal search for the defect's structures."]}}